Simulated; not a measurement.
{"formula": "La9Sb16Br3", "space_group": "P6_3/m", "property": "orbital make-up of the electronic states", "method": {"name": "r²SCAN+rVV10, with Löwdin's projections of the states", "program": "our DFT code", "known_error": "In our tests on 61 crystals, our DFT code and VASP agreed within 0.05 eV on a centre and 1 point on a share nine times in ten, but another choice of orbitals often changes a share by 10 to 60% of itself, and typically moves a centre by 0.1 eV, or by 0.3 for an early metal's d and 0.7 for a metal's p."}, "notes": ["Our DFT code projects the states on free atoms' orbitals, made orthogonal by Löwdin's method, and our own script averages over energy, so counts and shares are approximate.", "A shell's centre is the mean energy of the middle 80% of its filled states, over all its element's atoms, and its marks are the means around their 10% and 90% points. Its count includes its share of the bonds, so a formally empty shell has one too.", "Energies are from the valence-band top, and states are counted down to −12 eV, or −17 for La 5d, Sb 5s, Sb 5p and Br 4p. A shell may have gaps between its marks, so its centre is a mean and needn't be a level. Weight in a distant band can pull a mark far out, and the centre too.", "The shares of the highest filled and the lowest empty state are means over any states that are degenerate with them. Those within 0.3 eV can differ, since a flatter band nearby can outweigh that state.", "The rest of the states lies in shells that aren't named, such as most elements' outer s, or in no orbital, as between the atoms. Most metals' empty p shells aren't projected on, so their neighbours' counts and shares take in part of that weight.", "The d shell of La is wide enough to take in part of the neighbours' states, so its weight in the filled states can be too high.", "The f shell of La is empty in the free atom, so its count is mixed in from other states, and its weight in the filled states depends much on the projection.", "r²SCAN puts the empty f levels of La too low, so their share of the lowest empty states can be too high.", "These states are calculated without spin–orbit coupling, which would split Br 4p and Sb 5p."], "caution": "The crystal's structure or ground state is in some doubt; see the notes after the results.", "structure": {"cell": {"a": 21.373, "c": 4.32}, "sites": [["La", "6h", 0.0068, 0.4006, 0.25], ["La", "6h", 0.0936, 0.2449, 0.25], ["La", "6h", 0.5416, 0.2328, 0.25], ["Sb", "2c", "1/3", "2/3", 0.25], ["Sb", "6h", 0.0119, 0.7263, 0.25], ["Sb", "6h", 0.1034, 0.5865, 0.25], ["Sb", "6h", 0.1775, 0.4278, 0.25], ["Sb", "6h", 0.357, 0.1319, 0.25], ["Sb", "6h", 0.5083, 0.3711, 0.25], ["Br", "6h", 0.1478, 0.0504, 0.25]], "relaxed_in": "r²SCAN+rVV10", "starting_structure": "a measured one from the Crystallography Open Database"}, "values": {"filled_shells": {"La 5d": {"electrons_per_atom": 2.1, "centre_eV": null, "lower_mark_eV": null, "upper_mark_eV": -0.7}, "La 4f": {"electrons_per_atom": 0.2, "centre_eV": -1.52, "lower_mark_eV": -4.9, "upper_mark_eV": -0.3}, "Sb 5s": {"electrons_per_atom": 1.6, "centre_eV": -8.87, "lower_mark_eV": -10.7, "upper_mark_eV": -5.3}, "Sb 5p": {"electrons_per_atom": 3.4, "centre_eV": -2.24, "lower_mark_eV": -5.5, "upper_mark_eV": -0.7}, "Br 4p": {"electrons_per_atom": 5.3, "centre_eV": -4.0, "lower_mark_eV": -5.0, "upper_mark_eV": -2.7}}, "shares_within_0.3_eV_of_the_valence_band_top_percent": {"Sb 5p": 63, "La 5d": 17, "Sb 5s": 8, "La 4f": 7, "Br 4p": 1, "the rest": 3}, "shares_within_0.3_eV_of_the_conduction_band_bottom_percent": {"Sb 5p": 53, "La 5d": 31, "La 4f": 8, "Sb 5s": 3, "Br 4p": 1, "the rest": 4}, "shares_of_the_highest_filled_state_percent": {"Sb 5p": 61, "La 5d": 14, "Sb 5s": 9, "La 4f": 9, "Br 4p": 2, "the rest": 5}, "shares_of_the_lowest_empty_state_percent": {"Sb 5p": 60, "La 5d": 31, "La 4f": 8, "the rest": 2}}, "ground_state": {"method": "r²SCAN+rVV10", "program": "our DFT code", "energy_above_hull_meV_per_atom": 0, "magnetic_order": "none"}, "notes_on_the_results": {"notes": ["Part of La 5d lies far down, among the s bands, which pull its lower mark down to −8.3 eV, and can pull its centre too, which comes out at −2.54 eV, so neither is given as a value.", "The remaining notes are on the crystal's structure and ground state.", "The ground state's band edges weren't searched for again with spin–orbit coupling, so its gap with that may be too wide.", "In r²SCAN+rVV10, a gap as narrow as this crystal's is often half the real one, or less."]}, "run_times": {"this_property": ["Our DFT code, r²SCAN+rVV10 single point with density of states (56 atoms, 63 k-points, 117-point k-mesh for the density of states): 14 min on 16 vCPUs (Intel Xeon)."]}}